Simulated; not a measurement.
{"formula": "LuIn(BO3)2", "space_group": "R-3", "property": "electric field gradients and quadrupole couplings", "method": {"name": "r²SCAN", "program": "dft", "known_error": "In our tests on 74 crystals, 83 quadrupole couplings of various elements lay typically 10% from the measured ones, and within 25% four times in five, though small ones can be far off."}, "notes": ["The gradients are for atoms at rest. Vzz is the tensor's principal value of largest size. A coupling is the size of eQVzz/h, for the isotope's tabulated quadrupole moment Q (Stone, IAEA, INDC(NDS)-0833, 2021).", "Spin–orbit coupling is left out, which can move the gradients at and beside Lu and In. In our tests it moved some heavy elements' by next to nothing, and Bi's in Bi₂Se₃ by over half.", "The remaining notes are on the crystal's structure and ground state.", "The gap in r²SCAN is typically 20 to 30% too narrow, by our tests."], "structure": {"cell": {"a": 4.876, "c": 15.858}, "sites": [["Lu", "3a", 0, 0, 0], ["In", "3b", 0, 0, 0.5], ["B", "6c", 0, 0, 0.2466], ["O", "18f", -0.004, 0.2805, 0.7519]], "relaxed_in": "r²SCAN", "starting_structure": "a calculated one, made by putting other elements into a structure from the Materials Project or the Crystallography Open Database and relaxing it with the learned potential PET-OMat"}, "values": {"sites": {"Lu": {"Vzz_1e21_V_per_m2": -12.5, "asymmetry": 0.0, "isotope": "175Lu", "quadrupole_coupling_size_MHz": 1054, "highest_NQR_line_MHz": 226}, "In": {"Vzz_1e21_V_per_m2": -2.54, "asymmetry": 0.0, "Vzz_axis": "along c", "isotope": "115In", "quadrupole_coupling_size_MHz": 47.3, "highest_NQR_line_MHz": 7.89}, "B": {"Vzz_1e21_V_per_m2": 2.75, "asymmetry": 0.0, "isotope": "11B", "quadrupole_coupling_size_MHz": 2.7, "highest_NQR_line_MHz": 1.35}, "O": {"Vzz_1e21_V_per_m2": -6.75, "asymmetry": 0.73, "isotope": "17O", "quadrupole_coupling_size_MHz": 4.18, "highest_NQR_line_MHz": 1.16}}}, "ground_state": {"method": "r²SCAN", "program": "dft", "energy_above_hull_meV_per_atom": 6, "magnetic_order": "none"}, "notes_on_the_results": {"notes": ["By Löwdin's projections, In's p orbital along the axis of Vzz holds 0.39 electrons, and the two across it 0.35 each on average. These counts move charge from anions to cations, so they compare only between sites with like neighbours, and to about 0.03 electron. In our tests an imbalance of under 0.2 electron followed the gradient poorly."]}, "run_times": {"this_property": ["r²SCAN single point with electric field gradients (10 atoms, 432 k-points): 15 s on 4 vCPUs (Intel Xeon).", "r²SCAN single point (10 atoms, 432 k-points): 18 s on 4 vCPUs (Intel Xeon).", "Together these used 2.2 vCPU-minutes."]}}